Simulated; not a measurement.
{"formula": "V5Mn6Ge", "space_group": "Cmmm", "property": "orbital make-up of the electronic states", "method": {"name": "r²SCAN, with Löwdin's projections of the states", "program": "our DFT code", "known_error": "In our tests on 61 crystals, our DFT code and VASP agreed within 0.05 eV on a centre and 1 point on a share nine times in ten, but another choice of orbitals often changes a share by 10 to 60% of itself, and typically moves a centre by 0.1 eV, or by 0.3 for an early metal's d and 0.7 for a metal's p."}, "notes": ["Our DFT code projects the states on free atoms' orbitals, made orthogonal by Löwdin's method, and our own script averages over energy, so counts and shares are approximate.", "A shell's centre is the mean energy of the middle 80% of its filled states, over all its element's atoms, and its marks are the means around their 10% and 90% points. Its count includes its share of the bonds, so a formally empty shell has one too.", "Energies are from the Fermi level, and states are counted down to −12 eV, or −17 for V 3d, Ge 4s and Ge 4p. A shell may have gaps between its marks, so its centre is a mean and needn't be a level. Weight in a distant band can pull a mark far out, and the centre too.", "Densities of states are of both spins, and are converged to about 5%, except beside narrow peaks and in dips. Those at the Fermi level are averaged over about 0.1 eV, so beside a steep edge they take in its tail.", "The rest of the states lies in shells that aren't named, such as most elements' outer s, or in no orbital, as between the atoms. Most metals' empty p shells aren't projected on, so their neighbours' counts and shares take in part of that weight.", "The remaining notes are on the crystal's structure and ground state.", "r²SCAN can give a metal moments that are too large, or that the real one lacks, and can choose the wrong order.", "r²SCAN's large moments on V made several metals' volumes over 5% too large in our tests."], "caution": "The crystal's structure or ground state is in some doubt; see the notes after the results.", "structure": {"cell": {"a": 4.237, "b": 12.721, "c": 6.004}, "sites": [["V", "2a", 0, 0, 0], ["V", "4i", 0, 0.3334, 0], ["V", "4j", 0, 0.3367, 0.5], ["Mn", "4l", 0, 0.5, 0.2429], ["Mn", "8n", 0, 0.1682, 0.248], ["Ge", "2d", 0, 0, 0.5]], "relaxed_in": "r²SCAN", "starting_structure": "a calculated one from the Alexandria database"}, "values": {"filled_shells": {"V 3d": {"electrons_per_atom": 3.9, "centre_eV": -1.93, "lower_mark_eV": -3.7, "upper_mark_eV": -0.6}, "Mn 3d": {"electrons_per_atom": 5.8, "centre_eV": -2.55, "lower_mark_eV": -3.9, "upper_mark_eV": -1.0}, "Ge 4s": {"electrons_per_atom": 1.5, "centre_eV": -9.73, "lower_mark_eV": -10.6, "upper_mark_eV": -4.3}, "Ge 4p": {"electrons_per_atom": 3.5, "centre_eV": -4.03, "lower_mark_eV": -6.0, "upper_mark_eV": -1.2}}, "states_at_the_fermi_level_per_eV_per_atom": 0.39, "mean_states_per_eV_per_atom_in_ranges_from_the_fermi_level": {"−1.5 to 0 eV": 0.89, "−0.3 to 0 eV": 0.56, "0 to 0.3 eV": 0.3, "0 to 1.5 eV": 0.68}, "shares_at_the_fermi_level_percent": {"Mn 3d": 37, "V 3d": 32, "Ge 4p": 5, "Ge 4s": 1, "the rest": 25}, "states_at_the_fermi_level_per_eV_per_atom_of_its_element": {"V 3d": 0.3, "Mn 3d": 0.29, "Ge 4s": 0.036, "Ge 4p": 0.24}}, "ground_state": {"method": "r²SCAN", "program": "our DFT code", "energy_above_hull_meV_per_atom": 0, "magnetic_order": "ferrimagnetic"}, "notes_on_the_results": {"notes": ["Within 1.5 eV of the Fermi level the density of states, per eV and atom and averaged over about 0.1 eV, is highest (1.66) at the upper end of that range. Within 1.5 eV of the Fermi level it is lowest (0.29) at +0.20 eV.", "The remaining notes are on the crystal's structure and ground state.", "A non-collinear magnetic order, of which none was calculated, is likely to be lower."]}, "run_times": {"this_property": ["Our DFT code, r²SCAN single point with density of states (12 atoms, 486 k-points, 2,816-point k-mesh for the density of states, spin-polarised): 1.7 min on 16 vCPUs (AMD EPYC)."]}}